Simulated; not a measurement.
{"material": "amorphous SiO₂/largely crystalline HfO₂ with an oxide layer of 50% Pm and 50% Zr, at 3.6×10¹⁴ cations/cm²", "family": "thinner and thicker dipole layers between amorphous silica and largely crystalline hafnia", "design": {"dopant": "Pm", "codopant": "Zr", "share": 50, "cations": 4}, "added_cations_1e14_per_cm2": {"Pm": 1.81, "Zr": 1.81}, "method": "Learned potentials made this structure. NEP89 quenched the two films, and PET-MAD relaxed them, and then, with every mass set to 25 u, melted the middle of the stack at 5000 K, held it at 3200 K for 4.5 ps, cooled it to 1400 K in 9 ps and then to 100 K, and relaxed it. r²SCAN in our DFT code at 500 eV (PAW, Γ point, dipole correction) then relaxed it for up to 12 steps, towards 0.12 eV/Å. Atoms tagged 0 stayed where the potentials put them, and those tagged 2 moved as one body. The undoped stacks' and crystalline oxides' values were calculated beforehand in our DFT code, with the same PAW files. A threshold shift is the vacuum step of a blank, which is the same stack with a layer of HfO₂, less this stack's. The learned potential is poor for open 4f shells, so it melted La in place of Pm, and only the DFT relaxation tells the two apart. There Pm is trivalent, with its 4f electrons held in the core, so their levels are left out of the gap. The blank's layer has as many cations as this one. What HSE06 adds to the blank is taken from a blank with eight. No cell was tested for whether bonds still join the silica to the hafnia.", "check_against_measurements": "At this dose the method failed its check. With La, Al and Y, mean shifts from the blank were 0.165 V off, where predicting no shift gives 0.166, though the three came out in the measured order. From the stack with no layer, which wasn't the check's zero, they were 0.05 V off. The measured values were interpolated or scaled from other doses, and the other elements and quantities are unchecked at this one. No measured shift was compared for Pm. No measured shift was compared for Zr.", "limits": "There is no silicon channel, gate metal or fixed charge, and the layer was put at the interface by hand. The potentials have no explicit long-range electrostatics. PET-MAD's energies favour large dipoles more than r²SCAN's do, so it probably exaggerates differences between layers. The slab's free faces can set its gap. The melt's height is fixed by an assumed volume for each oxide, which the added thickness mostly repeats.", "note": "This is one small glass. Its step scatters from glass to glass by 0.6 to 1.2 V, depending on the layer, so only the mean of many is a prediction. A state's shares are as our DFT code divides it among the atoms, and another division would give other shares.", "caution": "Some of these results are doubtful; see the notes after them.", "zero_of_the_shifts": "The blank only adds HfO₂ to HfO₂, which should shift nothing, yet its vacuum step lies 0.21 ± 0.05 V from that of the stack with no layer, for an unknown cause. So the zero of these shifts is unsure by about that much, and those from the blank were mostly more negative than the measured ones.", "threshold_shift_of_all_cells_V": {"mean": -0.258, "standard_error": 0.069, "cells": 127, "mean_from_the_stack_with_no_layer": -0.045}, "r2SCAN": {"vacuum_step_hafnia_less_silica_eV": -0.745, "slab_gap_eV": 4.026, "highest_filled_state_shares": {"Si": 0.0, "O": 0.95, "Hf": 0.04, "Pm": 0.01, "Zr": 0.0}, "lowest_empty_state_shares": {"Si": 0.0, "O": 0.46, "Hf": 0.54, "Pm": 0.0, "Zr": 0.0}, "threshold_shift_V": -0.698, "largest_force_left_eV_per_angstrom": 0.083, "dopants": {"Pm": {"effective_coordination_number": 5.82, "oxygen_bond_angstrom": 2.407, "share_of_its_oxygens_on_Si": 0.31, "share_of_its_oxygens_on_Hf": 0.77}, "Zr": {"effective_coordination_number": 5.17, "oxygen_bond_angstrom": 2.085, "share_of_its_oxygens_on_Si": 0.27, "share_of_its_oxygens_on_Hf": 0.82}}, "Si_O_Si_bridges": 45, "oxygens_on_one_Si": 6, "O_O_bonds": 0}, "structure_from_the_learned_potentials": {"cell_angstrom": [10.5, 10.5, 28.0], "elements": "Si O O O O O O Si O Si O O Si O Si Si O O O O O O O Si O Si Si Si O Si O O Si O Si O O O Si Si O O O O O O Si Si O O O O O O Si Si O O O O O Si Si O O O O Si O Si O Si Hf O O Hf O O Hf Hf Hf O O Hf O O Hf O O O O O O Hf Hf O O Hf O O O O O O O O Hf O O Hf O O Hf Hf O O Hf O O O O O O Hf O Hf O O O Hf O O O Hf Hf Hf Hf O O O O O Hf Hf Pm O Zr O O O O O Zr O Pm", "tags": "11101010101011101001100101010110001111101001011000011100110100110100000121111222111222112121221211121112111222122122121122212111121221212121222211111111111", "positions_angstrom": [[7.221, 4.145, 11.87], [2.508, 10.469, 10.894], [2.451, 7.967, 14.89], [4.388, 4.452, 6.174], [2.074, 8.619, 12.524], [7.135, 4.186, 6.107], [2.18, 2.302, 11.988], [8.097, 5.47, 6.483], [7.032, 2.566, 12.237], [2.338, 1.19, 5.919], [6.431, 1.287, 9.937], [5.652, 2.505, 7.552], [5.592, 7.383, 9.759], [7.03, 6.621, 9.915], [10.057, 5.411, 12.528], [0.326, 8.301, 8.544], [8.086, 8.445, 11.801], [5.387, 7.601, 8.152], [7.51, 8.94, 7.085], [6.639, 0.017, 12.394], [3.626, 5.92, 12.976], [2.685, 3.723, 7.887], [7.8, 0.941, 7.676], [1.649, 3.559, 11.08], [9.202, 10.196, 5.53], [6.21, 1.35, 11.545], [0.176, 9.542, 5.861], [1.929, 9.265, 14.049], [9.549, 5.746, 5.782], [3.219, 1.368, 11.135], [10.03, 6.782, 11.677], [5.148, 8.707, 5.89], [6.307, 1.23, 8.324], [0.181, 9.492, 7.476], [1.543, 9.219, 11.119], [5.705, 4.774, 11.837], [9.466, 8.143, 9.448], [4.391, 6.522, 10.402], [7.349, 5.212, 9.184], [5.132, 10.328, 6.146], [8.484, 4.826, 12.74], [1.743, 5.409, 5.947], [5.978, 4.854, 8.388], [2.995, 4.468, 10.927], [0.517, 6.892, 7.754], [3.491, 1.891, 9.611], [4.187, 5.4, 11.564], [0.481, 6.482, 6.18], [0.49, 7.967, 5.394], [2.345, 2.781, 5.461], [3.814, 0.568, 5.601], [5.714, 8.676, 10.764], [1.541, 8.456, 9.656], [0.377, 4.306, 11.679], [2.765, 4.144, 6.316], [6.256, 7.944, 6.822], [7.768, 4.168, 10.332], [6.121, 8.244, 13.543], [8.501, 5.274, 8.058], [4.632, 1.432, 11.888], [6.557, 0.323, 5.484], [7.849, 10.387, 6.415], [6.595, 8.896, 12.123], [10.456, 9.45, 11.41], [1.267, 0.123, 5.289], [1.134, 2.85, 9.685], [5.297, 0.058, 7.772], [2.272, 2.344, 8.632], [1.971, 1.234, 7.502], [5.749, 4.013, 6.998], [7.004, 6.656, 6.203], [9.474, 8.19, 11.076], [9.924, 2.142, 22.276], [4.429, 9.509, 16.809], [7.807, 3.106, 16.437], [1.026, 5.528, 18.383], [3.043, 2.025, 17.318], [3.526, 3.89, 22.702], [2.084, 7.389, 21.18], [4.674, 5.638, 22.268], [4.427, 2.112, 18.797], [8.24, 0.441, 15.41], [2.017, 6.043, 16.729], [9.922, 5.641, 22.284], [5.924, 5.64, 20.683], [5.966, 0.388, 22.65], [1.053, 2.22, 18.086], [2.072, 3.826, 19.088], [8.774, 7.392, 22.711], [8.313, 6.996, 15.373], [8.778, 0.398, 22.71], [1.616, 0.445, 19.102], [8.775, 3.889, 22.706], [4.673, 9.136, 22.274], [0.713, 9.228, 18.625], [0.674, 9.134, 20.699], [7.333, 3.827, 19.106], [7.86, 2.069, 18.275], [0.335, 5.553, 13.961], [0.717, 3.892, 22.649], [7.146, 7.464, 19.05], [4.444, 0.252, 19.168], [9.72, 1.304, 17.933], [3.202, 9.138, 20.886], [9.544, 9.173, 17.48], [4.564, 7.434, 18.454], [3.161, 7.967, 16.898], [8.453, 2.142, 20.887], [0.718, 0.391, 22.649], [7.339, 7.391, 21.177], [6.831, 5.833, 16.983], [3.526, 7.389, 22.701], [9.925, 9.14, 22.286], [6.28, 6.72, 15.025], [8.452, 9.143, 20.9], [3.198, 5.639, 20.885], [10.03, 0.082, 15.974], [0.68, 2.14, 20.693], [4.386, 6.577, 15.708], [7.252, 0.253, 19.061], [0.672, 5.644, 20.697], [3.205, 2.138, 20.892], [5.967, 3.896, 22.649], [5.726, 5.81, 18.622], [3.526, 0.387, 22.705], [5.687, 9.317, 18.512], [6.756, 8.786, 16.725], [4.907, 2.135, 15.125], [0.899, 1.63, 16.007], [7.34, 0.392, 21.182], [1.782, 7.496, 18.957], [8.451, 5.642, 20.896], [5.966, 7.386, 22.645], [8.286, 7.596, 17.322], [7.337, 3.892, 21.177], [2.844, 1.894, 15.292], [4.673, 2.139, 22.281], [9.786, 6.334, 17.768], [5.927, 2.146, 20.698], [0.101, 3.924, 17.478], [0.716, 7.391, 22.658], [5.927, 9.135, 20.692], [2.088, 3.889, 21.176], [2.089, 0.388, 21.178], [9.244, 4.817, 15.777], [6.418, 4.827, 14.604], [2.553, 5.776, 14.667], [1.658, 9.326, 16.952], [2.869, 0.105, 14.273], [2.65, 3.809, 14.833], [0.404, 9.676, 14.439], [5.936, 1.816, 17.509], [5.879, 3.586, 16.157], [4.819, 4.167, 17.901], [6.056, 10.466, 15.161]]}, "structure_after_r2SCAN": {"cell_angstrom": [10.5, 10.5, 28.0], "elements": "Si O O O O O O Si O Si O O Si O Si Si O O O O O O O Si O Si Si Si O Si O O Si O Si O O O Si Si O O O O O O Si Si O O O O O O Si Si O O O O O Si Si O O O O Si O Si O Si Hf O O Hf O O Hf Hf Hf O O Hf O O Hf O O O O O O Hf Hf O O Hf O O O O O O O O Hf O O Hf O O Hf Hf O O Hf O O O O O O Hf O Hf O O O Hf O O O Hf Hf Hf Hf O O O O O Hf Hf Pm O Zr O O O O O Zr O Pm", "tags": "11101010101011101001100101010110001111101001011000011100110100110100000121111222111222112121221211121112111222122122121122212111121221212121222211111111111", "positions_angstrom": [[7.154, 4.103, 11.832], [2.503, 10.435, 10.911], [2.272, 7.779, 14.716], [4.388, 4.452, 6.174], [2.002, 8.423, 12.373], [7.135, 4.186, 6.107], [2.108, 2.273, 11.957], [8.097, 5.47, 6.483], [7.012, 2.531, 12.219], [2.338, 1.19, 5.919], [6.41, 1.279, 9.932], [5.652, 2.505, 7.552], [5.569, 7.353, 9.738], [7.009, 6.595, 9.93], [9.965, 5.385, 12.466], [0.326, 8.301, 8.544], [8.049, 8.477, 11.763], [5.387, 7.601, 8.152], [7.51, 8.94, 7.085], [6.544, -0.007, 12.357], [3.711, 5.885, 12.936], [2.685, 3.723, 7.887], [7.8, 0.941, 7.676], [1.576, 3.537, 11.045], [9.202, 10.196, 5.53], [6.16, 1.344, 11.533], [0.176, 9.542, 5.861], [1.767, 9.078, 13.884], [9.549, 5.746, 5.782], [3.178, 1.351, 11.125], [9.953, 6.766, 11.638], [5.148, 8.707, 5.89], [6.307, 1.23, 8.324], [0.181, 9.492, 7.476], [1.528, 9.182, 11.046], [5.637, 4.674, 11.629], [9.454, 8.136, 9.42], [4.345, 6.508, 10.349], [7.35, 5.195, 9.189], [5.132, 10.328, 6.146], [8.407, 4.8, 12.709], [1.743, 5.409, 5.947], [5.978, 4.854, 8.388], [2.906, 4.46, 10.892], [0.517, 6.892, 7.754], [3.472, 1.881, 9.612], [4.139, 5.362, 11.484], [0.481, 6.482, 6.18], [0.49, 7.967, 5.394], [2.345, 2.781, 5.461], [3.814, 0.568, 5.601], [5.687, 8.687, 10.668], [1.567, 8.456, 9.586], [0.293, 4.285, 11.614], [2.765, 4.144, 6.316], [6.256, 7.944, 6.822], [7.782, 4.137, 10.316], [5.945, 8.21, 13.386], [8.501, 5.274, 8.058], [4.587, 1.457, 11.871], [6.557, 0.323, 5.484], [7.849, 10.387, 6.415], [6.537, 8.89, 12.035], [10.444, 9.452, 11.324], [1.267, 0.123, 5.289], [1.096, 2.816, 9.649], [5.297, 0.058, 7.772], [2.272, 2.344, 8.632], [1.971, 1.234, 7.502], [5.749, 4.013, 6.998], [7.004, 6.656, 6.203], [9.439, 8.196, 11.048], [9.63, 1.984, 21.916], [4.191, 9.327, 16.515], [7.569, 2.959, 16.1], [0.73, 5.356, 18.06], [2.788, 1.864, 16.979], [3.232, 3.733, 22.342], [1.79, 7.231, 20.82], [4.381, 5.481, 21.908], [4.175, 1.931, 18.466], [7.938, 0.271, 15.052], [1.853, 5.845, 16.498], [9.629, 5.483, 21.924], [5.63, 5.482, 20.323], [5.672, 0.231, 22.29], [0.789, 2.075, 17.692], [1.772, 3.658, 18.732], [8.481, 7.234, 22.351], [8.036, 6.851, 15.017], [8.484, 0.24, 22.35], [1.328, 0.316, 18.746], [8.482, 3.732, 22.346], [4.379, 8.978, 21.914], [0.442, 9.099, 18.265], [0.38, 8.976, 20.339], [7.042, 3.684, 18.743], [7.6, 1.918, 17.921], [0.195, 5.466, 13.913], [0.424, 3.735, 22.288], [6.92, 7.299, 18.693], [4.186, 0.086, 18.826], [9.457, 1.146, 17.535], [2.908, 8.98, 20.526], [9.311, 9.03, 17.075], [4.339, 7.27, 18.217], [2.918, 7.786, 16.722], [8.16, 1.984, 20.526], [0.424, 0.233, 22.289], [7.046, 7.233, 20.817], [6.648, 5.659, 16.627], [3.232, 7.231, 22.341], [9.631, 8.982, 21.926], [6.006, 6.535, 14.71], [8.159, 8.985, 20.539], [2.904, 5.482, 20.525], [9.723, -0.027, 15.61], [0.387, 1.982, 20.333], [4.21, 6.383, 15.578], [6.997, 0.103, 18.711], [0.378, 5.486, 20.337], [2.911, 1.98, 20.532], [5.673, 3.738, 22.289], [5.502, 5.62, 18.25], [3.233, 0.229, 22.345], [5.452, 9.14, 18.189], [6.515, 8.656, 16.408], [4.686, 1.902, 14.811], [0.653, 1.496, 15.617], [7.047, 0.234, 20.822], [1.508, 7.35, 18.614], [8.158, 5.484, 20.536], [5.672, 7.228, 22.285], [8.036, 7.47, 16.949], [7.044, 3.734, 20.817], [2.614, 1.734, 14.971], [4.379, 1.981, 21.921], [9.528, 6.186, 17.376], [5.633, 1.988, 20.338], [-0.182, 3.782, 17.106], [0.423, 7.234, 22.298], [5.633, 8.977, 20.332], [1.794, 3.731, 20.816], [1.796, 0.23, 20.818], [8.912, 4.722, 15.51], [6.211, 4.646, 14.261], [2.393, 5.618, 14.502], [1.466, 9.188, 16.667], [2.723, -0.094, 14.042], [2.524, 3.664, 14.539], [0.227, 9.481, 14.19], [5.689, 1.647, 17.165], [5.631, 3.389, 15.795], [4.581, 3.997, 17.521], [5.736, 10.265, 14.923]]}, "notes_on_the_results": {"known_limit": "Where our DFT code holds a lanthanide's 4f shell in the core, it uses pslibrary's PAW files with an added f projector. That projector was set by agreement with VASP, so a repeat in VASP isn't wholly independent. "}, "run_times": ["melt and quench of 2 cells with the learned potential PET-MAD, 64 runs (155 atoms): 2,363 to 4,359 s each on 4 vCPUs (AMD EPYC, Intel Xeon).", "r²SCAN relaxation in our DFT code, 127 runs (155 atoms): 109 to 729 s each on 16 vCPUs (AMD EPYC, Intel Xeon).", "HSE06 single point in our DFT code, 4 runs (155 atoms): 402 to 594 s each on 16 vCPUs (AMD EPYC)."]}